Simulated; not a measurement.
{"formula": "Cu7Ag", "space_group": "Fm-3m", "property": "orbital make-up of the electronic states", "method": {"name": "r²SCAN, with Löwdin's projections of the states", "program": "our DFT code", "known_error": "In our tests on 61 crystals, our DFT code and VASP agreed within 0.05 eV on a centre and 1 point on a share nine times in ten, but another choice of orbitals often changes a share by 10 to 60% of itself, and typically moves a centre by 0.1 eV, or by 0.3 for an early metal's d and 0.7 for a metal's p."}, "notes": ["Our DFT code projects the states on free atoms' orbitals, made orthogonal by Löwdin's method, and our own script averages over energy, so counts and shares are approximate.", "A shell's centre is the mean energy of the middle 80% of its filled states, over all its element's atoms, and its marks are the means around their 10% and 90% points. Its count includes its share of the bonds, so a formally empty shell has one too.", "Energies are from the Fermi level, and states are counted down to −12 eV. A shell may have gaps between its marks, so its centre is a mean and needn't be a level. Weight in a distant band can pull a mark far out, and the centre too.", "Densities of states are of both spins, and are converged to about 5%, except beside narrow peaks and in dips. Those at the Fermi level are averaged over about 0.1 eV, so beside a steep edge they take in its tail."], "caution": "Some of these results are doubtful; see the notes after them.", "structure": {"cell": {"a": 7.315}, "sites": [["Cu", "4a", 0, 0, 0], ["Cu", "24d", 0, 0.25, 0.25], ["Ag", "4b", 0.5, 0.5, 0.5]], "relaxed_in": "r²SCAN", "starting_structure": "an ordered model of a disordered alloy, made by putting other elements into a structure from the Materials Project or the Crystallography Open Database and relaxing it with the learned potential PET-OMat"}, "values": {"filled_shells": {"Cu 3d": {"electrons_per_atom": 9.8, "centre_eV": -2.88, "lower_mark_eV": -4.4, "upper_mark_eV": -1.8}, "Ag 4d": {"electrons_per_atom": 9.8, "centre_eV": -5.66, "lower_mark_eV": -6.5, "upper_mark_eV": -2.9}}, "states_at_the_fermi_level_per_eV_per_atom": 0.28, "mean_states_per_eV_per_atom_in_ranges_from_the_fermi_level": {"−1.5 to 0 eV": 0.32, "−0.3 to 0 eV": 0.28, "0 to 0.3 eV": 0.29, "0 to 1.5 eV": 0.26}, "shares_at_the_fermi_level_percent": {"Cu 3d": 29, "Ag 4d": 3, "the rest": 68}, "states_at_the_fermi_level_per_eV_per_atom_of_its_element": {"Cu 3d": 0.091, "Ag 4d": 0.062}}, "ground_state": {"method": "r²SCAN", "program": "our DFT code", "energy_above_hull_meV_per_atom": 71, "magnetic_order": "none"}, "notes_on_the_results": {"notes": ["Within 1.5 eV of the Fermi level the density of states, per eV and atom and averaged over about 0.1 eV, is highest (0.49) at the lower end of that range. Within 1.5 eV of the Fermi level it is lowest (0.22) at +1.05 eV.", "The rest of the states lies in shells that aren't named, such as most elements' outer s, or in no orbital, as between the atoms. At the Fermi level it is so large that the named shells are a poor description. Most metals' empty p shells aren't projected on, so their neighbours' counts and shares take in part of that weight.", "The remaining notes are on the crystal's structure and ground state.", "Another structure of this formula, one from OQMD in space group Pmmm, lies 20 meV per atom below the crystal."]}, "run_times": {"this_property": ["Our DFT code, r²SCAN single point with density of states (8 atoms, 9×9×9 k-mesh, 16×16×16 k-mesh for the density of states): 23 s on 4 vCPUs (AMD EPYC)."]}}